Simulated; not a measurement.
{"formula": "ZnGa2Se4", "space_group": "I-42m", "property": "orbital make-up of the electronic states", "method": {"name": "r²SCAN, with Löwdin's projections of the states", "program": "our DFT code", "known_error": "In our tests on 61 crystals, our DFT code and VASP agreed within 0.05 eV on a centre and 1 point on a share nine times in ten, but another choice of orbitals often changes a share by 10 to 60% of itself, and typically moves a centre by 0.1 eV, or by 0.3 for an early metal's d and 0.7 for a metal's p."}, "notes": ["Our DFT code projects the states on free atoms' orbitals, made orthogonal by Löwdin's method, and our own script averages over energy, so counts and shares are approximate.", "A shell's centre is the mean energy of the middle 80% of its filled states, over all its element's atoms, and its marks are the means around their 10% and 90% points. Its count includes its share of the bonds, so a formally empty shell has one too.", "In our tests against measurement (in arXiv:1505.05245 and arXiv:2007.11150), r²SCAN put the d states of Zn and Cd 1.6 to 3.2 eV too high.", "Energies are from the valence-band top, and states are counted down to −17 eV. A shell may have gaps between its marks, so its centre is a mean and needn't be a level. Weight in a distant band can pull a mark far out, and the centre too.", "The shares of the highest filled and the lowest empty state are means over any states that are degenerate with them. Those within 0.3 eV can differ, since a flatter band nearby can outweigh that state.", "The rest of the states lies in shells that aren't named, such as most elements' outer s, or in no orbital, as between the atoms. Most metals' empty p shells aren't projected on, so their neighbours' counts and shares take in part of that weight.", "These states are calculated without spin–orbit coupling, which would split Se 4p.", "The remaining notes are on the crystal's structure and ground state.", "The gap in r²SCAN is typically 20 to 30% too narrow, by our tests."], "caution": "The crystal's structure or ground state is in some doubt; see the notes after the results.", "values": {"filled_shells": {"Zn 3d": {"electrons_per_atom": 10.0, "centre_eV": -6.47, "lower_mark_eV": -6.7, "upper_mark_eV": -5.9}, "Ga 4s": {"electrons_per_atom": 1.0, "centre_eV": -7.12, "lower_mark_eV": -13.3, "upper_mark_eV": -4.4}, "Ga 4p": {"electrons_per_atom": 1.7, "centre_eV": null, "lower_mark_eV": null, "upper_mark_eV": -1.8}, "Se 4p": {"electrons_per_atom": 4.6, "centre_eV": -2.46, "lower_mark_eV": -5.6, "upper_mark_eV": -0.6}}, "shares_within_0.3_eV_of_the_valence_band_top_percent": {"Se 4p": 94, "Zn 3d": 2, "Ga 4p": 2, "the rest": 3}, "shares_within_0.3_eV_of_the_conduction_band_bottom_percent": {"Ga 4s": 42, "Se 4p": 33, "Ga 4p": 2, "the rest": 23}, "shares_of_the_highest_filled_state_percent": {"Se 4p": 95, "Zn 3d": 2, "Ga 4p": 1, "the rest": 2}, "shares_of_the_lowest_empty_state_percent": {"Ga 4s": 45, "Se 4p": 29, "the rest": 26}}, "structure": {"cell": {"a": 5.463, "c": 11.28}, "sites": [["Zn", "2a", 0, 0, 0], ["Ga", "4d", 0, 0.5, 0.25], ["Se", "8i", 0.2346, 0.2346, 0.3802]], "relaxed_in": "r²SCAN", "starting_structure": "a calculated one from the Alexandria database"}, "ground_state": {"method": "r²SCAN", "program": "our DFT code", "energy_above_hull_meV_per_atom": 8, "magnetic_order": "none"}, "notes_on_the_results": {"notes": ["Part of Ga 4p lies far down, among the s bands, which pull its lower mark down to −12.9 eV, and can pull its centre too, which comes out at −5.58 eV, so neither is given as a value.", "The remaining notes are on the crystal's structure and ground state.", "The crystal lies 8 meV per atom above another structure of this formula, one from the Materials Project in space group I-4."]}, "run_times": {"this_property": ["Our DFT code, r²SCAN single point with density of states (7 atoms, 5×5×5 k-mesh, 11×11×11 k-mesh for the density of states): 12 s on 16 vCPUs (AMD EPYC)."]}}